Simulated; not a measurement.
{"formula": "Sr2CaMoO6", "space_group": "Fm-3m", "property": "spin–orbit splittings at the band edges", "method": {"name": "r²SCAN with spin–orbit coupling", "program": "dft", "known_error": "In our tests on 11 semiconductors with no atom heavier than tellurium, r²SCAN's split-off energies were typically 5% under the measured ones (in Carrier and Wei, arXiv:cond-mat/0403409), while its gaps are usually too narrow, and its spin splittings have had only one test against measurement (Sakano et al., arXiv:1205.3005)."}, "notes": ["The bands, and so the gap, were made self-consistent with spin–orbit coupling, with no atom moved.", "The crystal has an inversion, which with time reversal keeps every level twofold, so no band's spins are split.", "The remaining notes are on the crystal's structure and ground state.", "A real form can lie above another if it is made at high pressure or temperature. DFT can also misrank two forms, as r²SCAN puts rutile above anatase, and hcp Co above bcc.", "The gap in r²SCAN is typically 20 to 30% too narrow, by our tests."], "structure": {"cell": {"a": 8.247}, "sites": [["Sr", "8c", 0.25, 0.25, 0.25], ["Ca", "4a", 0, 0, 0], ["Mo", "4b", 0.5, 0.5, 0.5], ["O", "24e", 0.2689, 0, 0]], "relaxed_in": "r²SCAN", "starting_structure": "a calculated one from the Materials Project"}, "values": {"r²SCAN_gap_without_the_coupling_eV": 2.46, "r²SCAN_gap_with_the_coupling_eV": 2.45, "valence_top_at": "Γ", "conduction_bottom_at": "X", "valence_split_off_energy_eV": 0.018, "valence_spin_splitting_meV": 0, "valence_spin_splitting_coefficient_α_eV_Å": 0, "conduction_spin_splitting_meV": 0, "conduction_spin_splitting_coefficient_α_eV_Å": 0}, "measured": ["Measured on Sr2CaMoO6 (P21/c): band gap 2.7 eV (powder, diffuse reflectance).", "Measured on Sr2CaMoO6 (P21/c): optical gap 2.7 eV (at room temperature, from the onset of optical absorption)."], "ground_state": {"method": "r²SCAN", "program": "dft", "energy_above_hull_meV_per_atom": 68, "magnetic_order": "none"}, "notes_on_the_results": {"notes": ["Without the coupling, the valence edge at Γ is a threefold level. With it, the edge there is fourfold, counting spins, and a twofold level lies 18 meV lower, which is the split-off energy.", "Without the coupling, the conduction edge isn't a threefold level that lies clear of the other bands, so it gets no split-off energy.", "The remaining notes are on the crystal's structure and ground state.", "The crystal lies 68 meV per atom above another structure of this formula, a measured one (COD 1536764) in space group P2_1/c."]}, "run_times": {"this_property": ["r²SCAN+SOC single point with band energies (10 atoms, 4×4×4 k-mesh, with a search for the band edges over many further k-points): 6 s on 16 vCPUs (AMD EPYC)."]}}